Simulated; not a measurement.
{"material": "C2/m TaSb₂(10-1) on P2₁/m Ta₂Se₃(10-1)", "family": "joints between two conductors", "design": {"substrate": "Ta2Se3", "film": "TaSb2", "fit": 1}, "method": "One abrupt interface between two stoichiometric slabs in vacuum, at 0 K, with the film strained to the substrate. Indices are on the axes of each space group's standard setting. Each crystal was relaxed beforehand in r²SCAN+rVV10 in VASP. The learned potential PET-MAD ranked its faces and endings, and with D3 chose the arrangement, and but for magnetic metals and some other magnets set the film's thinning and inner displacements and each slab's far face, which DFT holds as they are. r²SCAN+rVV10 in our DFT code (PAW, 480 eV, dipole correction) relaxed up to 6 Å on each side of the interface, and the same atoms of each slab alone, for up to three pairs of endings. The values are those of the pair with the highest work of separation less the cost of its two cuts, which is the potential's less what the bare slabs gain in DFT.", "check_against_measurements": {"summary": "The works were compared with published values for 30 pairs. The 6 pairs of solid elements, whose values rest on estimated surface energies, were 0.27 J/m² off (root mean square), but the 24 of a metal on a carbide, nitride or boride, mostly measured as liquid drops and then raised by 28% (the median by which the solid metals' calculated surface energies exceed their liquids' measured surface tensions), were 1.3 J/m² too high on average, and their differences hardly beat predicting none (1.15 against 1.26 J/m²). The work functions of 41 faces, nearly all of elements, were 0.31 eV off, and 0.11 eV too low on average. Works between other compounds, and the distance, are unchecked. About a fifth of the library was added after this comparison: most of its magnets, ordered alloys and semimetals, every crystal of over 24 atoms, and those with Pr, Nd or a noble gas.", "properties": {"work of separation": {"bar": "missed, with an error in a change of 1.18 J/m², against a bar of 0.45 and 1.44 for predicting no change", "least_change_taken_as_resolved": "1.45 J/m²"}, "contact potential": {"bar": "missed, with an error in a change of 0.41 eV, against a bar of 0.30 and 0.82 for predicting no change", "least_change_taken_as_resolved": "0.45 eV"}}}, "warnings": ["Nothing tests how far the two crystals would react in time, or whether this interface could be grown. Other faces, endings or oxygen contents can give very different values."], "caution": "Some of these results are doubtful; see the notes after them.", "substrate": {"formula": "Ta2Se3", "space_group": "P2_1/m", "lattice_lengths_A": [6.552, 3.415, 9.216], "face": "(10-1)", "cells_in_the_ending": 1, "outer_planes_before_relaxing": "Se₂, Se at 0.5 Å, Ta at 0.8 Å, Ta₂ at 1.8 Å", "on_the_relaxed_bare_face": "each element's outermost atom lies at a depth of 0.0 Å for Se and 1.0 Å for Ta", "bare_work_function_eV": 4.58}, "film": {"formula": "TaSb2", "space_group": "C2/m", "lattice_lengths_A": [10.245, 3.672, 8.328], "face": "(10-1)", "cells_in_the_ending": 1, "outer_planes_before_relaxing": "Sb, Sb at 0.7 Å, Ta at 1.3 Å, Ta at 1.9 Å", "on_the_relaxed_bare_face": "each element's outermost atom lies at a depth of 0.0 Å for Sb and 1.4 Å for Ta", "note": "The lattice lengths are the unstrained crystal's, and the bare levels the strained film's.", "bare_work_function_eV": 4.86}, "fit": "3 cells of TaSb₂(10-1) on 3 of Ta₂Se₃(10-1), with [111] along [010], in 101.5 Å² and 114 atoms; the film is strained by +3.5% and −4.9% in the plane and +0.6% along its normal", "values": {"work_of_separation_J_per_m2": 0.39, "shortest_distance_across_A": 3.24, "contact_potential_eV": 0.28}, "standard_errors": {}, "definitions": {"work_of_separation_J_per_m2": "The energy to part the interface into two relaxed slabs, with the film still strained.", "shortest_distance_across_A": "The shortest distance between an atom of the substrate and one of the film.", "contact_potential_eV": "The film's work function less the substrate's, on the bare faces that join."}, "search": ["the learned potential PET-MAD, with D3's dispersion, relaxed 32 placings, and has a work of separation of 0.53 J/m² for this one", "Ta₂Se₃ ends, before relaxing and in one cell of its face, in Se₂, Se at 0.5 Å, Ta at 0.8 Å, Ta₂ at 1.8 Å", "TaSb₂ ends, before relaxing and in one cell of its face, in Sb, Sb at 0.7 Å, Ta at 1.3 Å, Ta at 1.9 Å"], "other_endings": [], "bonding": "shortest distance across 3.24 Å (Sb–Se, the film's atom first); contacts within 1.17 times their covalent radii and 0.7 Å of both atoms' shortest: Sb–Ta 1.0 per nm² at 3.29 Å", "structure": {"cell_A": [[-10.245, 0.0, 0.0], [-3.415, -9.912, 0.0], [0.0, 0.0, 36.0]], "symbols": "Se Se Se Ta Ta Ta Ta Se Se Se Se Se Se Ta Ta Ta Ta Se Se Se Se Se Se Ta Ta Ta Ta Se Se Se Se Se Se Ta Ta Ta Ta Se Se Se Se Se Se Ta Ta Ta Ta Se Se Se Se Se Se Ta Ta Ta Ta Se Se Se Sb Sb Ta Ta Sb Sb Sb Sb Ta Ta Sb Sb Sb Sb Ta Ta Sb Sb Sb Sb Ta Ta Sb Sb Sb Sb Ta Ta Sb Sb Sb Sb Ta Ta Sb Sb Sb Sb Ta Ta Sb Sb Sb Sb Ta Ta Sb Sb Sb Sb Ta Ta Sb Sb", "substrate_atoms": 60, "positions_from_the_learned_potential_A": [[-9.39, -0.27, 6.64], [-7.68, -3.5, 6.51], [-9.39, -6.49, 6.94], [-7.68, -8.33, 7.46], [-7.68, -1.62, 8.22], [-9.39, -4.1, 8.34], [-9.39, -7.3, 9.47], [-7.68, -9.21, 9.8], [-9.39, -2.21, 10.01], [-7.68, -5.31, 10.11], [-9.39, -7.4, 12.43], [-7.66, -0.64, 12.53], [-9.37, -3.53, 12.83], [-7.68, -5.43, 13.15], [-7.76, -8.64, 14.22], [-9.34, -1.22, 14.31], [-9.42, -4.39, 15.22], [-7.74, -6.3, 15.6], [-9.39, -9.3, 16.1], [-7.66, -2.5, 15.93], [-5.97, -0.27, 6.64], [-4.26, -3.5, 6.51], [-5.97, -6.49, 6.94], [-4.26, -8.33, 7.46], [-4.27, -1.62, 8.22], [-5.97, -4.1, 8.34], [-5.97, -7.3, 9.47], [-4.26, -9.21, 9.8], [-5.97, -2.21, 10.01], [-4.26, -5.31, 10.11], [-5.99, -7.41, 12.45], [-4.3, -0.62, 12.53], [-5.98, -3.55, 12.86], [-4.27, -5.44, 13.11], [-4.31, -8.64, 14.18], [-5.97, -1.24, 14.34], [-5.98, -4.49, 15.26], [-4.2, -6.31, 15.58], [-6.0, -9.22, 15.99], [-4.26, -2.56, 15.94], [-2.56, -0.27, 6.64], [-11.09, -3.5, 6.51], [-2.56, -6.49, 6.94], [-11.09, -8.33, 7.46], [-0.85, -1.62, 8.22], [-2.56, -4.1, 8.34], [-2.56, -7.3, 9.47], [-11.09, -9.21, 9.8], [-2.56, -2.21, 10.01], [-11.09, -5.31, 10.11], [-12.8, -7.42, 12.44], [-0.87, -0.65, 12.57], [-2.58, -3.53, 12.77], [-11.1, -5.41, 13.08], [-11.0, -8.65, 14.2], [-2.65, -1.22, 14.32], [-2.53, -4.42, 15.13], [-11.09, -6.28, 15.55], [-12.79, -9.2, 15.95], [-0.9, -2.46, 15.92], [-1.48, -3.19, 29.49], [-5.16, -1.88, 28.97], [-2.68, -0.9, 28.0], [-11.2, -5.24, 27.45], [-7.3, -1.07, 27.17], [-2.08, -2.97, 26.12], [-5.23, -3.68, 25.55], [-10.15, -5.64, 24.82], [-6.42, -1.41, 24.24], [-3.44, -2.47, 23.55], [-1.97, -4.87, 23.01], [-4.65, -0.18, 22.28], [-7.78, -0.86, 21.74], [-2.51, -2.83, 20.71], [-10.03, -1.99, 20.38], [-7.2, -2.93, 19.83], [-4.7, -2.01, 18.97], [-9.52, -4.09, 18.36], [-2.62, -6.5, 29.49], [-6.3, -5.19, 28.97], [-3.82, -4.2, 28.0], [-12.34, -8.54, 27.45], [-8.44, -4.37, 27.17], [-3.22, -6.27, 26.12], [-6.37, -6.99, 25.55], [-11.29, -8.94, 24.82], [-7.55, -4.71, 24.24], [-4.59, -5.76, 23.54], [-3.11, -8.13, 23.02], [-5.79, -3.47, 22.27], [-8.89, -4.24, 21.72], [-3.7, -6.07, 20.55], [-11.18, -5.24, 20.4], [-8.27, -6.3, 19.81], [-5.99, -5.13, 18.53], [-10.65, -7.28, 18.52], [-3.76, -9.8, 29.49], [-7.44, -8.49, 28.97], [-4.96, -7.51, 28.0], [-10.07, -1.93, 27.45], [-9.58, -7.68, 27.17], [-4.36, -9.58, 26.12], [-4.09, -0.38, 25.55], [-9.01, -2.33, 24.82], [-8.69, -8.01, 24.24], [-5.72, -9.09, 23.55], [-0.81, -1.56, 23.02], [-6.9, -6.79, 22.27], [-10.04, -7.52, 21.73], [-4.79, -9.44, 20.7], [-12.34, -8.49, 20.42], [-9.43, -9.6, 19.79], [-6.95, -8.58, 18.96], [-8.42, -0.66, 18.54]], "relaxed_positions_A": [[-9.39, -0.27, 6.64], [-7.68, -3.5, 6.51], [-9.39, -6.49, 6.94], [-7.68, -8.33, 7.46], [-7.68, -1.62, 8.22], [-9.39, -4.1, 8.34], [-9.39, -7.3, 9.47], [-7.68, -9.21, 9.8], [-9.39, -2.21, 10.01], [-7.68, -5.31, 10.11], [-9.37, -7.4, 12.45], [-7.65, -0.64, 12.6], [-9.38, -3.56, 12.83], [-7.68, -5.43, 13.21], [-7.67, -8.63, 14.24], [-9.37, -1.28, 14.36], [-9.39, -4.39, 15.26], [-7.7, -6.29, 15.69], [-9.34, -9.34, 16.13], [-7.65, -2.52, 15.98], [-5.97, -0.27, 6.64], [-4.26, -3.5, 6.51], [-5.97, -6.49, 6.94], [-4.26, -8.33, 7.46], [-4.27, -1.62, 8.22], [-5.97, -4.1, 8.34], [-5.97, -7.3, 9.47], [-4.26, -9.21, 9.8], [-5.97, -2.21, 10.01], [-4.26, -5.31, 10.11], [-5.99, -7.4, 12.45], [-4.27, -0.62, 12.54], [-5.96, -3.57, 12.84], [-4.26, -5.46, 13.17], [-4.45, -8.62, 14.23], [-5.91, -1.25, 14.37], [-5.97, -4.46, 15.25], [-4.25, -6.31, 15.67], [-6.0, -9.33, 16.1], [-4.23, -2.59, 16.0], [-2.56, -0.27, 6.64], [-11.09, -3.5, 6.51], [-2.56, -6.49, 6.94], [-11.09, -8.33, 7.46], [-0.85, -1.62, 8.22], [-2.56, -4.1, 8.34], [-2.56, -7.3, 9.47], [-11.09, -9.21, 9.8], [-2.56, -2.21, 10.01], [-11.09, -5.31, 10.11], [-12.79, -7.4, 12.47], [-0.85, -0.63, 12.6], [-2.56, -3.58, 12.78], [-11.09, -5.44, 13.15], [-10.9, -8.64, 14.25], [-2.63, -1.25, 14.35], [-2.54, -4.46, 15.16], [-11.07, -6.29, 15.63], [-12.79, -9.21, 15.91], [-0.89, -2.5, 15.97], [-1.48, -3.19, 29.71], [-5.16, -1.88, 29.19], [-2.68, -0.89, 28.22], [-11.2, -5.23, 27.67], [-7.3, -1.06, 27.39], [-2.08, -2.96, 26.34], [-5.23, -3.68, 25.77], [-10.15, -5.63, 25.04], [-6.42, -1.4, 24.46], [-3.45, -2.46, 23.75], [-1.98, -4.85, 23.21], [-4.69, -0.16, 22.49], [-7.82, -0.85, 21.95], [-2.58, -2.79, 20.91], [-10.05, -1.99, 20.57], [-7.29, -2.91, 20.06], [-4.8, -2.0, 19.16], [-9.51, -4.06, 18.53], [-2.62, -6.49, 29.71], [-6.3, -5.18, 29.19], [-3.82, -4.2, 28.22], [-12.34, -8.53, 27.67], [-8.44, -4.37, 27.39], [-3.22, -6.27, 26.34], [-6.37, -6.98, 25.77], [-11.29, -8.94, 25.04], [-7.55, -4.7, 24.46], [-4.6, -5.75, 23.74], [-3.13, -8.13, 23.23], [-5.83, -3.45, 22.5], [-8.92, -4.22, 21.95], [-3.75, -6.03, 20.81], [-11.19, -5.21, 20.58], [-8.39, -6.25, 20.04], [-5.95, -5.15, 18.85], [-10.73, -7.25, 18.71], [-3.76, -9.8, 29.71], [-7.44, -8.48, 29.19], [-4.96, -7.5, 28.22], [-10.07, -1.93, 27.67], [-9.58, -7.67, 27.39], [-4.36, -9.57, 26.34], [-4.09, -0.37, 25.77], [-9.01, -2.33, 25.04], [-8.69, -8.01, 24.46], [-5.72, -9.08, 23.76], [-0.83, -1.55, 23.21], [-6.95, -6.78, 22.49], [-10.08, -7.51, 21.94], [-4.87, -9.42, 20.91], [-12.4, -8.49, 20.62], [-9.54, -9.54, 19.99], [-7.02, -8.5, 19.16], [-8.49, -0.64, 18.72]], "largest_force_eV_per_A": 0.038}, "notes_on_the_results": {"warnings": ["TaSb₂ has few states at its Fermi level, which its faces, strain or doping can therefore move, and it's calculated without spin–orbit coupling."]}, "run_times": ["structure search with the learned potential PET-MAD and D3 (114 atoms): 168 s on 16 vCPUs (AMD EPYC).", "r²SCAN+rVV10 relaxation of a slab in our DFT code, 3 runs (54 to 114 atoms): 54 to 829 s each on 16 vCPUs (Intel Xeon).", "r²SCAN+rVV10 single point of a slab in our DFT code (114 atoms): 299 s on 60 vCPUs (AMD EPYC).", "r²SCAN+rVV10 single point of a slab in our DFT code, 2 runs (54 to 60 atoms): 99 to 307 s each on 16 vCPUs (Intel Xeon)."]}